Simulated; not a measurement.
{"formula": "NbGe2", "space_group": "P6_222", "property": "surface energy and work function", "of": {"face": "(1 0 -1 0)", "termination": "half a plane of Nb, with 2 Ge at 0.71 Å beneath it as cut"}, "method": {"name": "r²SCAN on a slab", "program": "dft", "known_error": "In our r²SCAN tests, work functions were 0.2 eV too low on average and up to 0.7 (37 faces of 16 crystals), and five elements' mean surface energies within 21% of measurement; compounds' are untested."}, "notes": ["The surface stress is rough: in our test on one face of a metal, it went from 0.8 to 1.9 N/m with the mesh and the thickness.", "The cut leaves half of one plane on each side, and a face that ends in a whole plane can have very different values.", "The cut breaks 26.7 Nb–Ge (2.68 to 2.91 Å), 20.7 Ge–Ge (2.66 to 2.91 Å) and 5.9 Nb–Nb (3.36 Å) bonds per nm², for the two new faces together.", "The slab is bare and stoichiometric. A learned potential (PET-OMat) chose its cut and starting positions, from which r²SCAN relaxed it. A reconstruction may have been missed, and no other thickness was tried."], "values": {"surface_energy_J_per_m2": 1.66, "work_function_eV": 4.11, "tensile_surface_stress_averaged_over_directions_N_per_m": 0.8, "outer_atoms_move_out_from_slab_middle_A": {"Nb": -0.4}}, "structure": {"cell": {"a": 4.981, "c": 6.773}, "sites": [["Nb", "3c", 0.5, 0, 0], ["Ge", "6i", 0.1633, 0.3266, 0]], "relaxed_in": "r²SCAN", "starting_structure": "a calculated one from the Materials Project", "slab": {"atoms": 54, "thickness_A": 12.9, "surface_cell": {"a": 4.98, "b": 13.55, "gamma": 90.0}}}, "ground_state": {"method": "r²SCAN", "program": "dft", "energy_above_hull_meV_per_atom": 0, "magnetic_order": "none"}, "notes_on_the_results": {"notes": ["Another cut of this face gives 1.69 J/m², as the mean of its two sides.", "Another cut of this face gives 1.61 J/m², as the mean of its two sides."]}, "run_times": {"this_property": ["The learned potential PET-OMat, first guess at the structure, which DFT may not use (9 atoms): 11 s on 4 vCPUs (AMD EPYC).", "The learned potential PET-OMat, screening and relaxations of candidate slabs, 3 runs (at most 112 atoms): from 31 s (1 face) to 2.4 min (14 faces) on 16 vCPUs, summing to 3.7 min.", "r²SCAN relaxation in a fixed cell, 5 runs (cell with vacuum): from 2.4 min (18 atoms, 64 k-points, 6 steps) to 30 min (54 atoms, 24 k-points, 7 steps) on 16 vCPUs, summing to 54 min.", "r²SCAN single point, 6 runs: from 33 s (18 atoms, 121 k-points, cell with vacuum) to 3.4 min (45 atoms, 49 k-points, cell with vacuum) on 16 vCPUs, summing to 10 min.", "r²SCAN single point, 3 runs (9 atoms): from 48 s (1,210 k-points) to 3.8 min (1,408 k-points) on 4 vCPUs (AMD EPYC), summing to 7.9 min.", "Together these used 19 vCPU-hours.", "These runs were for 5 cuts of its faces together."]}}